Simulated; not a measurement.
{"formula": "Sr2NiPt3Ga4", "space_group": "P-4m2", "property": "plasma frequency and Fermi velocity", "method": {"name": "r²SCAN", "program": "The DFT code and BoltzTraP2 26.3.1", "known_error": "In our tests on 28 metals, its plasma frequencies missed the measured ones by 13% in the median and were mostly too high, most of all in the magnets Fe and FeSn, at 1.7 and 2.6 times the measured."}, "notes": ["BoltzTraP2 interpolated the bands from 276 irreducible k-points. The sums over the Fermi surface are at 300 K, without spin–orbit coupling. The plasma frequency is Drude's, unscreened. All electrons are taken to have one mean free path λ, which isn't calculated. Correlations that make electrons heavier are left out."], "structure": {"cell": {"a": 4.344, "c": 10.233}, "sites": [["Sr", "2g", 0, 0.5, 0.2444], ["Ni", "1a", 0, 0, 0], ["Pt", "1b", 0.5, 0.5, 0], ["Pt", "2g", 0, 0.5, 0.6323], ["Ga", "1c", 0.5, 0.5, 0.5], ["Ga", "1d", 0, 0, 0.5], ["Ga", "2g", 0, 0.5, 0.8821]], "relaxed_in": "r²SCAN", "starting_structure": "a calculated one from the Alexandria database"}, "values": {"plasma_frequency_eV": 4.42, "rms_fermi_velocity_1e5_m_per_s": 5.34, "resistivity_times_mean_free_path_1e-16_ohm_m2": 14.2, "lowest_plasma_frequency_eV": 3.14, "highest_plasma_frequency_eV": 4.93, "resistivity_times_mean_free_path_along_best_axis_1e-16_ohm_m2": 11.0, "resistivity_times_mean_free_path_along_worst_axis_1e-16_ohm_m2": 33.8}, "ground_state": {"method": "r²SCAN", "program": "dft", "energy_above_hull_meV_per_atom": 12, "magnetic_order": "none"}, "notes_on_the_results": {"notes": ["The plasma frequency is 4.93 eV in the ab plane and 3.14 along c, with a root mean square of 4.42. On their own k-mesh, these sums have 0.51 states per eV and atom at the Fermi level.", "The resistivity times λ is 11.0 × 10⁻¹⁶ Ω m² in the ab plane and 33.8 along c, with a harmonic mean of 14.2."]}, "run_times": {"this_property": ["r²SCAN single point with band energies (10 atoms, 256 k-points, bands at 50 k-points): 37 s on 4 vCPUs (AMD EPYC).", "r²SCAN single point with band energies, 4 runs (10 atoms, 256 k-points): from 16 s (bands at 126 k-points) to 35 s (bands at 320 k-points) on 16 vCPUs (AMD EPYC), summing to 98 s.", "BoltzTraP2, band interpolation and Boltzmann transport, 3 runs (10 atoms, 10 bands): from 6 s (50 irreducible k-points) to 7 s (126 irreducible k-points) on 4 vCPUs (AMD EPYC), summing to 19 s.", "Together these used 30 vCPU-minutes."]}}